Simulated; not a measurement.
{"formula": "YHfRh2", "space_group": "P4/mmm", "property": "surface energy and work function", "of": {"face": "(1 0 0)", "terminations": ["2 Rh, with YHf at 1.63 Å beneath it as cut", "YHf, with 2 Rh at 1.63 Å beneath it as cut"]}, "method": {"name": "r²SCAN on a slab", "program": "dft", "known_error": "In our r²SCAN tests, work functions were 0.2 eV too low on average and up to 0.7 (37 faces of 16 crystals), and five elements' mean surface energies within 21% of measurement; compounds' are untested."}, "notes": ["The surface stress is rough: in our test on one face of a metal, it went from 0.8 to 1.9 N/m with the mesh and the thickness.", "The slab's two sides differ, so its energy and stress are their means, and any pair of numbers is in the order of the terminations.", "The slab is bare and stoichiometric. A learned potential (PET-OMat) chose its cut and starting positions, from which r²SCAN relaxed it, with its middle held. A reconstruction may have been missed, and no other thickness was tried.", "The values leave out spin–orbit coupling."], "values": {"mean_surface_energy_J_per_m2": 2.08, "work_function_eV": [4.0, 3.77], "mean_tensile_surface_stress_averaged_over_directions_N_per_m": -0.4, "outer_atoms_move_out_from_slab_middle_A": [{"Rh": -0.41}, {"Y": 0.04, "Hf": -0.17}]}, "structure": {"cell": {"a": 3.266, "c": 6.991}, "sites": [["Y", "1a", 0, 0, 0], ["Hf", "1b", 0, 0, 0.5], ["Rh", "2h", 0.5, 0.5, 0.2795]], "relaxed_in": "r²SCAN", "starting_structure": "a calculated one from the Alexandria database", "slab": {"atoms": 20, "thickness_A": 16.3, "surface_cell": {"a": 3.27, "b": 6.99, "gamma": 90.0}}}, "ground_state": {"method": "r²SCAN", "program": "dft", "energy_above_hull_meV_per_atom": 4, "magnetic_order": "none"}, "notes_on_the_results": {"notes": ["The cut breaks 17.5 Hf–Rh (2.78 Å), 17.5 Y–Rh (3.03 Å), 8.8 Rh–Rh (3.27 Å), 4.4 Hf–Hf (3.27 Å) and 4.4 Y–Y (3.27 Å) bonds per nm², for the two new faces together.", "Another cut of this face gives 1.84 J/m²."]}, "run_times": {"this_property": ["The learned potential PET-OMat, first guess at the structure, which DFT may not use (4 atoms): 7 s on 4 vCPUs (AMD EPYC).", "The learned potential PET-OMat, screening and relaxations of candidate slabs, 3 runs (at most 112 atoms): from 26 s (1 face) to 2.1 min (14 faces) on 16 vCPUs (AMD EPYC), summing to 3.0 min.", "r²SCAN relaxation in a fixed cell, 4 runs (cell with vacuum): from 25 s (16 atoms, 64 k-points, 4 steps) to 1.8 min (40 atoms, 36 k-points, 4 steps) on 16 vCPUs (Intel Xeon), summing to 4.9 min.", "r²SCAN single point, 4 runs: from 20 s (8 atoms, 1,440 k-points) to 2.3 min (40 atoms, 72 k-points, cell with vacuum) on 16 vCPUs, summing to 5.0 min.", "r²SCAN single point, 4 runs: from 70 s (8 atoms, 1,440 k-points) to 1.9 min (4 atoms, 2,784 k-points) on 4 vCPUs (Intel Xeon), summing to 6.0 min.", "Together these used 3.8 vCPU-hours.", "These runs were for 4 cuts of its faces together."]}}